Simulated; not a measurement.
{"material": "amorphous Zr₀.₇Mg₀.₃O₁.₇ on 4H-SiC", "family": "amorphous insulators on GaN and silicon carbide", "design": {"channel": "4H-SiC", "host": "Zr", "guest": "Mg", "share": 0.3, "nitrogen": 0}, "what": "one periodic stack of amorphous Zr₀.₇Mg₀.₃O₁.₇ and 4H-SiC(0001), with two interfaces", "formula": "Mg11Zr26C120H24O75Si120", "method": "Quenched from the melt with the learned potential PET-MAD, and partly relaxed in r²SCAN with the channel's inner planes held. The barriers use this stack's line-up, HSE06 edges for the channel, and dielectric-dependent PBE0 edges for the vibrating glass. The channel is two mirrored halves, whose backs are capped with hydrogen and face each other across a gap.", "check_against_measurements": {"summary": "Barriers for holes were compared with 18 photoemission values from three groups, mostly of simple oxides on GaN. A change of insulator within one group's values was 0.63 eV off, against 1.03 eV for predicting no change, but among the metal oxides alone it was hardly better than predicting no change. Barriers for electrons failed the same check (1.6 eV off, no better than no change), and oxynitrides, the interface's own dipole and the other properties are unchecked.", "properties": {"barrier for holes": {"bar": "missed, with an error in a change of 0.63 eV, where 0.5 was allowed and predicting no change gives 1.03", "least_change_taken_as_resolved": "0.65 eV"}}, "failed": {"barrier for electrons": "an error in a change of 1.63 eV, against a bar of 0.50 and 1.60 for predicting no change"}}, "known_limit": "Against 12 measured cases on GaN and SiC, ten of this method's conduction edges were within about 0.8 eV, as often high as low. MgO's was about 3 eV too low, and that of an oxide of Al and Ti 1.5 eV too high. So a change in the barrier for electrons between insulators was no better than predicting none.", "caveats": ["By our own rule, a cell is partly crystallised if its cations' strongest Bragg peak is over half a perfect crystal's. Glassy ones have 0.15 to 0.4 of it, and some lie between.", "The hybrid's gaps of these glasses can miss those of real films by about 2 eV either way. Silica's is 9.9 eV against a measured 8.9 (Afanas'ev and Stesmans, 2000), and MgO's barriers on GaN are 2.3 eV for holes and 0.1 for electrons, against a measured 1.2 and 2.8 (Supardan and colleagues, 2019)."], "quench_ps": 13.8, "partly_crystallised": false, "strongest_bragg_peak_of_the_cations": 0.377, "barriers_ev": {"electrons": 0.33, "holes": 2.251}, "r2scan_gap_at_one_k_point_ev": 2.586, "largest_force_left_ev_angstrom": 0.067, "structure_from_learned_potential": {"lattice_angstrom": [[9.228, 5.328, 0.0], [-9.228, 5.328, 0.0], [0.0, 0.0, 43.77]], "sites_fractional": [["Si", 0.0016, 0.5033, 0.6253], ["Si", 0.1698, 0.8367, 0.6253], ["Si", 0.0067, 0.009, 0.6254], ["Si", 0.172, 0.3403, 0.6241], ["Si", 0.3376, 0.672, 0.6268], ["Si", 0.3356, 0.171, 0.6256], ["Si", 0.5038, 0.5052, 0.6253], ["Si", 0.672, 0.8402, 0.6286], ["Si", 0.5042, 0.0072, 0.6282], ["Si", 0.6678, 0.3375, 0.626], ["Si", 0.8359, 0.674, 0.6276], ["Si", 0.8359, 0.1737, 0.6271], ["C", 0.17, 0.67, 0.6117], ["C", 0.3373, 0.0036, 0.6121], ["C", 0.1711, 0.1727, 0.6108], ["C", 0.3382, 0.5071, 0.6113], ["C", 0.5049, 0.84, 0.6137], ["C", 0.5021, 0.3372, 0.6115], ["C", 0.6704, 0.6738, 0.6124], ["C", 0.836, 0.0058, 0.6128], ["C", 0.6688, 0.1709, 0.6125], ["C", 0.8346, 0.5056, 0.6125], ["C", 0.0028, 0.8381, 0.6122], ["C", 0.0016, 0.3364, 0.6115], ["Si", 0.1674, 0.6672, 0.5686], ["Si", 0.3344, 0.0004, 0.5688], ["Si", 0.1674, 0.1674, 0.5681], ["Si", 0.3343, 0.5016, 0.5683], ["Si", 0.5011, 0.8347, 0.5695], ["Si", 0.5003, 0.3338, 0.5685], ["Si", 0.6674, 0.6684, 0.569], ["Si", 0.8332, 0.0008, 0.5691], ["Si", 0.6668, 0.167, 0.569], ["Si", 0.8333, 0.5012, 0.5689], ["Si", 0.0001, 0.8337, 0.5688], ["Si", 0.9997, 0.3334, 0.5684], ["C", 0.1667, 0.5, 0.5543], ["C", 0.3333, 0.8333, 0.5543], ["C", 0.1667, 1.0, 0.5543], ["C", 0.3333, 0.3333, 0.5543], ["C", 0.5, 0.6667, 0.5543], ["C", 0.5, 0.1667, 0.5543], ["C", 0.6667, 0.5, 0.5543], ["C", 0.8333, 0.8333, 0.5543], ["C", 0.6667, 1.0, 0.5543], ["C", 0.8333, 0.3333, 0.5543], ["C", 0.0, 0.6667, 0.5543], ["C", 0.0, 0.1667, 0.5543], ["Si", 0.1667, 0.5, 0.511], ["Si", 0.3333, 0.8333, 0.511], ["Si", 0.1667, 1.0, 0.511], ["Si", 0.3333, 0.3333, 0.511], ["Si", 0.5, 0.6667, 0.511], ["Si", 0.5, 0.1667, 0.511], ["Si", 0.6667, 0.5, 0.511], ["Si", 0.8333, 0.8333, 0.511], ["Si", 0.6667, 1.0, 0.511], ["Si", 0.8333, 0.3333, 0.511], ["Si", 0.0, 0.6667, 0.511], ["Si", 0.0, 0.1667, 0.511], ["C", 0.1667, 0.6667, 0.4966], ["C", 0.3333, 0.0, 0.4966], ["C", 0.1667, 0.1667, 0.4966], ["C", 0.3333, 0.5, 0.4966], ["C", 0.5, 0.8333, 0.4966], ["C", 0.5, 0.3333, 0.4966], ["C", 0.6667, 0.6667, 0.4966], ["C", 0.8333, 0.0, 0.4966], ["C", 0.6667, 0.1667, 0.4966], ["C", 0.8333, 0.5, 0.4966], ["C", 0.0, 0.8333, 0.4966], ["C", 0.0, 0.3333, 0.4966], ["Si", 0.1667, 0.6667, 0.4535], ["Si", 0.3333, 0.0, 0.4535], ["Si", 0.1667, 0.1667, 0.4535], ["Si", 0.3333, 0.5, 0.4535], ["Si", 0.5, 0.8333, 0.4535], ["Si", 0.5, 0.3333, 0.4535], ["Si", 0.6667, 0.6667, 0.4535], ["Si", 0.8333, 0.0, 0.4535], ["Si", 0.6667, 0.1667, 0.4535], ["Si", 0.8333, 0.5, 0.4535], ["Si", 0.0, 0.8333, 0.4535], ["Si", 0.0, 0.3333, 0.4535], ["C", 1.0, 0.5, 0.4393], ["C", 0.1667, 0.8333, 0.4393], ["C", 0.0, 0.0, 0.4393], ["C", 0.1667, 0.3333, 0.4393], ["C", 0.3333, 0.6667, 0.4393], ["C", 0.3333, 0.1667, 0.4393], ["C", 0.5, 0.5, 0.4393], ["C", 0.6667, 0.8333, 0.4393], ["C", 0.5, 1.0, 0.4393], ["C", 0.6667, 0.3333, 0.4393], ["C", 0.8333, 0.6667, 0.4393], ["C", 0.8333, 0.1667, 0.4393], ["Si", 1.0, 0.5, 0.396], ["Si", 0.1667, 0.8333, 0.396], ["Si", 0.0, 0.0, 0.396], ["Si", 0.1667, 0.3333, 0.396], ["Si", 0.3333, 0.6667, 0.396], ["Si", 0.3333, 0.1667, 0.396], ["Si", 0.5, 0.5, 0.396], ["Si", 0.6667, 0.8333, 0.396], ["Si", 0.5, 1.0, 0.396], ["Si", 0.6667, 0.3333, 0.396], ["Si", 0.8333, 0.6667, 0.396], ["Si", 0.8333, 0.1667, 0.396], ["C", 0.1667, 0.6667, 0.3816], ["C", 0.3333, 0.0, 0.3816], ["C", 0.1667, 0.1667, 0.3816], ["C", 0.3333, 0.5, 0.3816], ["C", 0.5, 0.8333, 0.3816], ["C", 0.5, 0.3333, 0.3816], ["C", 0.6667, 0.6667, 0.3816], ["C", 0.8333, 0.0, 0.3816], ["C", 0.6667, 0.1667, 0.3816], ["C", 0.8333, 0.5, 0.3816], ["C", 0.0, 0.8333, 0.3816], ["C", 0.0, 0.3333, 0.3816], ["H", 0.1667, 0.6667, 0.3571], ["H", 0.3333, 0.0, 0.3571], ["H", 0.1667, 0.1667, 0.3571], ["H", 0.3333, 0.5, 0.3571], ["H", 0.5, 0.8333, 0.3571], ["H", 0.5, 0.3333, 0.3571], ["H", 0.6667, 0.6667, 0.3571], ["H", 0.8333, 0.0, 0.3571], ["H", 0.6667, 0.1667, 0.3571], ["H", 0.8333, 0.5, 0.3571], ["H", 0.0, 0.8333, 0.3571], ["H", 0.0, 0.3333, 0.3571], ["Si", 0.0032, 0.5017, 0.0002], ["Si", 0.1666, 0.8338, 0.9993], ["Si", 0.0005, 0.9985, 0.9989], ["Si", 0.166, 0.3338, 0.9977], ["Si", 0.3343, 0.6677, 0.9981], ["Si", 0.3314, 0.1678, 0.9985], ["Si", 0.4984, 0.4992, 0.0004], ["Si", 0.6675, 0.8292, 0.9998], ["Si", 0.4995, 0.0028, 0.0005], ["Si", 0.6643, 0.3332, 0.0001], ["Si", 0.8314, 0.6651, 0.9997], ["Si", 0.8327, 0.1657, 0.0002], ["C", 0.1688, 0.6681, 0.0135], ["C", 0.332, 0.0009, 0.0138], ["C", 0.1654, 0.1668, 0.0135], ["C", 0.3328, 0.5016, 0.0135], ["C", 0.5011, 0.8341, 0.0133], ["C", 0.4985, 0.3328, 0.0141], ["C", 0.6663, 0.6646, 0.0145], ["C", 0.8328, 0.9984, 0.0133], ["C", 0.6664, 0.1674, 0.0145], ["C", 0.8339, 0.5, 0.0137], ["C", 0.999, 0.831, 0.014], ["C", 0.9999, 0.3334, 0.0139], ["Si", 0.1673, 0.6669, 0.0572], ["Si", 0.3328, 0.0003, 0.0572], ["Si", 0.1665, 0.1668, 0.0568], ["Si", 0.333, 0.5003, 0.0569], ["Si", 0.5001, 0.8331, 0.0571], ["Si", 0.4994, 0.333, 0.0574], ["Si", 0.6667, 0.6664, 0.0576], ["Si", 0.8334, 0.9998, 0.0571], ["Si", 0.6666, 0.1669, 0.0576], ["Si", 0.8335, 0.5001, 0.0573], ["Si", 1.0, 0.833, 0.0572], ["Si", 0.0003, 0.3333, 0.0572], ["C", 0.1667, 0.5, 0.0718], ["C", 0.3333, 0.8333, 0.0718], ["C", 0.1667, 1.0, 0.0718], ["C", 0.3333, 0.3333, 0.0718], ["C", 0.5, 0.6667, 0.0718], ["C", 0.5, 0.1667, 0.0718], ["C", 0.6667, 0.5, 0.0718], ["C", 0.8333, 0.8333, 0.0718], ["C", 0.6667, 1.0, 0.0718], ["C", 0.8333, 0.3333, 0.0718], ["C", 0.0, 0.6667, 0.0718], ["C", 0.0, 0.1667, 0.0718], ["Si", 0.1667, 0.5, 0.115], ["Si", 0.3333, 0.8333, 0.115], ["Si", 0.1667, 1.0, 0.115], ["Si", 0.3333, 0.3333, 0.115], ["Si", 0.5, 0.6667, 0.115], ["Si", 0.5, 0.1667, 0.115], ["Si", 0.6667, 0.5, 0.115], ["Si", 0.8333, 0.8333, 0.115], ["Si", 0.6667, 1.0, 0.115], ["Si", 0.8333, 0.3333, 0.115], ["Si", 0.0, 0.6667, 0.115], ["Si", 0.0, 0.1667, 0.115], ["C", 0.1667, 0.6667, 0.1295], ["C", 0.3333, 0.0, 0.1295], ["C", 0.1667, 0.1667, 0.1295], ["C", 0.3333, 0.5, 0.1295], ["C", 0.5, 0.8333, 0.1295], ["C", 0.5, 0.3333, 0.1295], ["C", 0.6667, 0.6667, 0.1295], ["C", 0.8333, 0.0, 0.1295], ["C", 0.6667, 0.1667, 0.1295], ["C", 0.8333, 0.5, 0.1295], ["C", 0.0, 0.8333, 0.1295], ["C", 0.0, 0.3333, 0.1295], ["Si", 0.1667, 0.6667, 0.1726], ["Si", 0.3333, 0.0, 0.1726], ["Si", 0.1667, 0.1667, 0.1726], ["Si", 0.3333, 0.5, 0.1726], ["Si", 0.5, 0.8333, 0.1726], ["Si", 0.5, 0.3333, 0.1726], ["Si", 0.6667, 0.6667, 0.1726], ["Si", 0.8333, 0.0, 0.1726], ["Si", 0.6667, 0.1667, 0.1726], ["Si", 0.8333, 0.5, 0.1726], ["Si", 0.0, 0.8333, 0.1726], ["Si", 0.0, 0.3333, 0.1726], ["C", 1.0, 0.5, 0.1868], ["C", 0.1667, 0.8333, 0.1868], ["C", 0.0, 0.0, 0.1868], ["C", 0.1667, 0.3333, 0.1868], ["C", 0.3333, 0.6667, 0.1868], ["C", 0.3333, 0.1667, 0.1868], ["C", 0.5, 0.5, 0.1868], ["C", 0.6667, 0.8333, 0.1868], ["C", 0.5, 1.0, 0.1868], ["C", 0.6667, 0.3333, 0.1868], ["C", 0.8333, 0.6667, 0.1868], ["C", 0.8333, 0.1667, 0.1868], ["Si", 1.0, 0.5, 0.2301], ["Si", 0.1667, 0.8333, 0.2301], ["Si", 0.0, 0.0, 0.2301], ["Si", 0.1667, 0.3333, 0.2301], ["Si", 0.3333, 0.6667, 0.2301], ["Si", 0.3333, 0.1667, 0.2301], ["Si", 0.5, 0.5, 0.2301], ["Si", 0.6667, 0.8333, 0.2301], ["Si", 0.5, 1.0, 0.2301], ["Si", 0.6667, 0.3333, 0.2301], ["Si", 0.8333, 0.6667, 0.2301], ["Si", 0.8333, 0.1667, 0.2301], ["C", 0.1667, 0.6667, 0.2445], ["C", 0.3333, 0.0, 0.2445], ["C", 0.1667, 0.1667, 0.2445], ["C", 0.3333, 0.5, 0.2445], ["C", 0.5, 0.8333, 0.2445], ["C", 0.5, 0.3333, 0.2445], ["C", 0.6667, 0.6667, 0.2445], ["C", 0.8333, 0.0, 0.2445], ["C", 0.6667, 0.1667, 0.2445], ["C", 0.8333, 0.5, 0.2445], ["C", 0.0, 0.8333, 0.2445], ["C", 0.0, 0.3333, 0.2445], ["H", 0.1667, 0.6667, 0.269], ["H", 0.3333, 0.0, 0.269], ["H", 0.1667, 0.1667, 0.269], ["H", 0.3333, 0.5, 0.269], ["H", 0.5, 0.8333, 0.269], ["H", 0.5, 0.3333, 0.269], ["H", 0.6667, 0.6667, 0.269], ["H", 0.8333, 0.0, 0.269], ["H", 0.6667, 0.1667, 0.269], ["H", 0.8333, 0.5, 0.269], ["H", 0.0, 0.8333, 0.269], ["H", 0.0, 0.3333, 0.269], ["O", 0.1595, 0.976, 0.9085], ["Zr", 0.8361, 0.3375, 0.9411], ["Zr", 0.7273, 0.8903, 0.8771], ["O", 0.9422, 0.8443, 0.792], ["Zr", 0.6437, 0.6104, 0.9293], ["O", 0.0061, 0.502, 0.9617], ["O", 0.4999, 0.497, 0.9627], ["Zr", 0.9164, 0.0004, 0.8147], ["O", 0.6829, 0.8501, 0.6671], ["O", 0.1066, 0.9679, 0.7204], ["O", 0.9998, 0.6408, 0.7232], ["O", 0.8822, 0.2896, 0.7233], ["Mg", 0.1723, 0.1486, 0.7516], ["O", 0.4644, 0.4384, 0.9044], ["Zr", 0.2248, 0.0997, 0.8718], ["O", 0.1646, 0.236, 0.8918], ["O", 0.104, 0.0234, 0.834], ["Zr", 0.555, 0.3404, 0.8777], ["O", 0.8563, 0.2915, 0.7842], ["O", 0.3412, 0.6764, 0.6646], ["O", 0.0254, 0.67, 0.9086], ["O", 0.8212, 0.8002, 0.9055], ["Zr", 0.5276, 0.7453, 0.8105], ["Zr", 0.0455, 0.3161, 0.8743], ["O", 0.9339, 0.4163, 0.8406], ["O", 0.6134, 0.19, 0.8541], ["O", 0.6202, 0.645, 0.7868], ["Mg", 0.5265, 0.3216, 0.7519], ["O", 0.6652, 0.3364, 0.6636], ["O", 0.1388, 0.342, 0.8301], ["O", 0.5123, 0.0171, 0.6666], ["Zr", 0.9077, 0.5476, 0.8746], ["O", 0.7065, 0.4636, 0.8422], ["O", 0.222, 0.9163, 0.7745], ["O", 0.3147, 0.8408, 0.7156], ["Zr", 0.8671, 0.8788, 0.6936], ["O", 0.3389, 0.6833, 0.9601], ["O", 0.8077, 0.7451, 0.7284], ["O", 0.5483, 0.7151, 0.9056], ["O", 0.0038, 0.1268, 0.7761], ["Mg", 0.3879, 0.5548, 0.8825], ["O", 0.0971, 0.5126, 0.7629], ["O", 0.8221, 0.6636, 0.9613], ["O", 0.2069, 0.2745, 0.7161], ["O", 0.8861, 0.0795, 0.8579], ["O", 0.7307, 0.4895, 0.904], ["Zr", 0.7886, 0.6386, 0.8093], ["Mg", 0.333, 0.0147, 0.9369], ["O", 0.5077, 0.5038, 0.6626], ["Zr", 0.2792, 0.0118, 0.695], ["O", 0.6709, 0.335, 0.9623], ["Mg", 0.3039, 0.6295, 0.7516], ["Zr", 0.889, 0.4679, 0.7523], ["O", 0.6256, 0.0262, 0.7277], ["O", 0.1806, 0.3497, 0.6612], ["O", 0.6579, 0.8095, 0.9619], ["Zr", 0.1039, 0.5035, 0.8077], ["Zr", 0.4264, 0.977, 0.7588], ["O", 0.6491, 0.0015, 0.9028], ["Zr", 0.1361, 0.8409, 0.8176], ["Mg", 0.6102, 0.6489, 0.743], ["O", 0.4381, 0.812, 0.7759], ["Zr", 0.677, 0.2026, 0.6981], ["O", 0.1745, 0.8339, 0.6634], ["Mg", 0.1831, 0.6474, 0.9277], ["Mg", 0.6754, 0.5011, 0.6897], ["O", 0.4959, 0.0052, 0.9626], ["Zr", 0.363, 0.4746, 0.6972], ["Zr", 0.03, 0.265, 0.6965], ["O", 0.1712, 0.3402, 0.9612], ["O", 0.3299, 0.1612, 0.6627], ["O", 0.8294, 0.6839, 0.6654], ["O", 0.5445, 0.8677, 0.8496], ["O", 0.838, 0.1888, 0.6652], ["O", 0.3242, 0.5482, 0.7914], ["O", 0.1781, 0.496, 0.7094], ["O", 0.8287, 0.173, 0.9625], ["O", 0.0138, 0.018, 0.6626], ["Zr", 0.8172, 0.1083, 0.7572], ["O", 0.7247, 0.962, 0.7909], ["O", 0.3882, 0.2817, 0.848], ["Zr", 0.7086, 0.2927, 0.8145], ["O", 0.3594, 0.8521, 0.9098], ["O", 0.8898, 0.3459, 0.8975], ["O", 0.3337, 0.1713, 0.9612], ["O", 0.5553, 0.1447, 0.7855], ["Zr", 0.5228, 0.859, 0.9369], ["Zr", 0.9959, 0.8325, 0.933], ["O", 0.4584, 0.5686, 0.8407], ["O", 0.7478, 0.8018, 0.8358], ["O", 0.9957, 0.9786, 0.9621], ["O", 0.5181, 0.4613, 0.7218], ["O", 0.4486, 0.1363, 0.7233], ["O", 0.2053, 0.6974, 0.8246], ["O", 0.1886, 0.5118, 0.8908], ["O", 0.901, 0.0604, 0.7173], ["O", 0.7024, 0.437, 0.7821], ["O", 0.954, 0.7109, 0.845], ["Mg", 0.5003, 0.8425, 0.6935], ["O", 0.348, 0.2806, 0.7767], ["Zr", 0.1439, 0.6527, 0.6926], ["Zr", 0.3369, 0.3856, 0.8132], ["Zr", 0.472, 0.9859, 0.8728], ["O", 0.2999, 0.9628, 0.849], ["O", 0.9632, 0.6261, 0.7883], ["O", 0.4622, 0.6722, 0.721], ["O", 0.1656, 0.8352, 0.9613], ["Mg", 0.0136, 0.8033, 0.751], ["Mg", 0.3093, 0.3186, 0.9375], ["O", 0.0059, 0.5064, 0.6625], ["O", 0.7094, 0.3792, 0.7222], ["O", 0.433, 0.1464, 0.8981]]}, "structure_after_r2scan": {"lattice_angstrom": [[9.228, 5.328, 0.0], [-9.228, 5.328, 0.0], [0.0, 0.0, 43.77]], "sites_fractional": [["Si", 0.0001, 0.5014, 0.6255], ["Si", 0.168, 0.8345, 0.6256], ["Si", 0.0051, 0.0064, 0.6256], ["Si", 0.1705, 0.3378, 0.6244], ["Si", 0.3357, 0.6694, 0.6269], ["Si", 0.3344, 0.1691, 0.6259], ["Si", 0.5023, 0.5024, 0.6253], ["Si", 0.6694, 0.8371, 0.628], ["Si", 0.5028, 0.0049, 0.6281], ["Si", 0.6666, 0.3346, 0.6261], ["Si", 0.8339, 0.6709, 0.6274], ["Si", 0.8348, 0.1713, 0.6271], ["C", 0.1685, 0.6683, 0.6118], ["C", 0.3357, 0.0017, 0.6124], ["C", 0.1696, 0.1705, 0.6111], ["C", 0.3367, 0.5046, 0.6114], ["C", 0.503, 0.8376, 0.6136], ["C", 0.5011, 0.335, 0.6116], ["C", 0.6686, 0.6711, 0.6123], ["C", 0.8348, 0.0035, 0.6129], ["C", 0.6679, 0.1686, 0.6125], ["C", 0.8333, 0.5032, 0.6125], ["C", 0.0015, 0.836, 0.6124], ["C", 0.0008, 0.335, 0.6117], ["Si", 0.1671, 0.6668, 0.5686], ["Si", 0.3341, 0.0001, 0.5689], ["Si", 0.1671, 0.1671, 0.5683], ["Si", 0.334, 0.5011, 0.5684], ["Si", 0.5007, 0.8342, 0.5694], ["Si", 0.5001, 0.3334, 0.5686], ["Si", 0.6671, 0.6678, 0.5689], ["Si", 0.8331, 0.0005, 0.5691], ["Si", 0.6666, 0.1665, 0.569], ["Si", 0.833, 0.5007, 0.5689], ["Si", 0.9999, 0.8334, 0.5688], ["Si", 0.9996, 0.3331, 0.5686], ["C", 0.1667, 0.5, 0.5543], ["C", 0.3333, 0.8333, 0.5543], ["C", 0.1667, 1.0, 0.5543], ["C", 0.3333, 0.3333, 0.5543], ["C", 0.5, 0.6667, 0.5543], ["C", 0.5, 0.1667, 0.5543], ["C", 0.6667, 0.5, 0.5543], ["C", 0.8333, 0.8333, 0.5543], ["C", 0.6667, 1.0, 0.5543], ["C", 0.8333, 0.3333, 0.5543], ["C", 0.0, 0.6667, 0.5543], ["C", 0.0, 0.1667, 0.5543], ["Si", 0.1667, 0.5, 0.511], ["Si", 0.3333, 0.8333, 0.511], ["Si", 0.1667, 1.0, 0.511], ["Si", 0.3333, 0.3333, 0.511], ["Si", 0.5, 0.6667, 0.511], ["Si", 0.5, 0.1667, 0.511], ["Si", 0.6667, 0.5, 0.511], ["Si", 0.8333, 0.8333, 0.511], ["Si", 0.6667, 1.0, 0.511], ["Si", 0.8333, 0.3333, 0.511], ["Si", 0.0, 0.6667, 0.511], ["Si", 0.0, 0.1667, 0.511], ["C", 0.1667, 0.6667, 0.4966], ["C", 0.3333, 0.0, 0.4966], ["C", 0.1667, 0.1667, 0.4966], ["C", 0.3333, 0.5, 0.4966], ["C", 0.5, 0.8333, 0.4966], ["C", 0.5, 0.3333, 0.4966], ["C", 0.6667, 0.6667, 0.4966], ["C", 0.8333, 0.0, 0.4966], ["C", 0.6667, 0.1667, 0.4966], ["C", 0.8333, 0.5, 0.4966], ["C", 0.0, 0.8333, 0.4966], ["C", 0.0, 0.3333, 0.4966], ["Si", 0.1667, 0.6667, 0.4535], ["Si", 0.3333, 0.0, 0.4535], ["Si", 0.1667, 0.1667, 0.4535], ["Si", 0.3333, 0.5, 0.4535], ["Si", 0.5, 0.8333, 0.4535], ["Si", 0.5, 0.3333, 0.4535], ["Si", 0.6667, 0.6667, 0.4535], ["Si", 0.8333, 0.0, 0.4535], ["Si", 0.6667, 0.1667, 0.4535], ["Si", 0.8333, 0.5, 0.4535], ["Si", 0.0, 0.8333, 0.4535], ["Si", 0.0, 0.3333, 0.4535], ["C", 1.0, 0.5, 0.4393], ["C", 0.1667, 0.8333, 0.4393], ["C", 0.0, 0.0, 0.4393], ["C", 0.1667, 0.3333, 0.4393], ["C", 0.3333, 0.6667, 0.4393], ["C", 0.3333, 0.1667, 0.4393], ["C", 0.5, 0.5, 0.4393], ["C", 0.6667, 0.8333, 0.4393], ["C", 0.5, 1.0, 0.4393], ["C", 0.6667, 0.3333, 0.4393], ["C", 0.8333, 0.6667, 0.4393], ["C", 0.8333, 0.1667, 0.4393], ["Si", 1.0, 0.5, 0.396], ["Si", 0.1667, 0.8333, 0.396], ["Si", 0.0, 0.0, 0.396], ["Si", 0.1667, 0.3333, 0.396], ["Si", 0.3333, 0.6667, 0.396], ["Si", 0.3333, 0.1667, 0.396], ["Si", 0.5, 0.5, 0.396], ["Si", 0.6667, 0.8333, 0.396], ["Si", 0.5, 1.0, 0.396], ["Si", 0.6667, 0.3333, 0.396], ["Si", 0.8333, 0.6667, 0.396], ["Si", 0.8333, 0.1667, 0.396], ["C", 0.1667, 0.6667, 0.3816], ["C", 0.3333, 0.0, 0.3816], ["C", 0.1667, 0.1667, 0.3816], ["C", 0.3333, 0.5, 0.3816], ["C", 0.5, 0.8333, 0.3816], ["C", 0.5, 0.3333, 0.3816], ["C", 0.6667, 0.6667, 0.3816], ["C", 0.8333, 0.0, 0.3816], ["C", 0.6667, 0.1667, 0.3816], ["C", 0.8333, 0.5, 0.3816], ["C", 0.0, 0.8333, 0.3816], ["C", 0.0, 0.3333, 0.3816], ["H", 0.1667, 0.6667, 0.3571], ["H", 0.3333, 0.0, 0.3571], ["H", 0.1667, 0.1667, 0.3571], ["H", 0.3333, 0.5, 0.3571], ["H", 0.5, 0.8333, 0.3571], ["H", 0.5, 0.3333, 0.3571], ["H", 0.6667, 0.6667, 0.3571], ["H", 0.8333, 0.0, 0.3571], ["H", 0.6667, 0.1667, 0.3571], ["H", 0.8333, 0.5, 0.3571], ["H", 0.0, 0.8333, 0.3571], ["H", 0.0, 0.3333, 0.3571], ["Si", 0.0012, 0.4987, 0.0007], ["Si", 0.1644, 0.8306, 0.9996], ["Si", 0.9988, 0.9961, 0.9988], ["Si", 0.1649, 0.3313, 0.9979], ["Si", 0.3324, 0.6649, 0.9988], ["Si", 0.3298, 0.165, 0.9984], ["Si", 0.497, 0.4976, 0.0007], ["Si", 0.6661, 0.8283, 0.0002], ["Si", 0.4982, 0.9998, 0.0005], ["Si", 0.6623, 0.3308, 0.0005], ["Si", 0.8289, 0.6619, 0.0001], ["Si", 0.8316, 0.1655, 0.0003], ["C", 0.1669, 0.6657, 0.0138], ["C", 0.3308, 0.9985, 0.0137], ["C", 0.164, 0.1642, 0.0134], ["C", 0.3313, 0.4992, 0.0137], ["C", 0.4995, 0.832, 0.0137], ["C", 0.4965, 0.3307, 0.0142], ["C", 0.665, 0.6633, 0.0148], ["C", 0.8323, 0.9979, 0.0132], ["C", 0.6644, 0.165, 0.0146], ["C", 0.8323, 0.4977, 0.0141], ["C", 0.9972, 0.829, 0.014], ["C", 0.9992, 0.3316, 0.0142], ["Si", 0.1669, 0.6664, 0.0573], ["Si", 0.3326, 0.9999, 0.0571], ["Si", 0.1661, 0.1662, 0.0567], ["Si", 0.3327, 0.4998, 0.057], ["Si", 0.4998, 0.8328, 0.0572], ["Si", 0.4989, 0.3325, 0.0573], ["Si", 0.6664, 0.6661, 0.0577], ["Si", 0.8334, 0.9999, 0.057], ["Si", 0.6661, 0.1663, 0.0576], ["Si", 0.8332, 0.4997, 0.0574], ["Si", 0.9996, 0.8325, 0.0572], ["Si", 0.0002, 0.3329, 0.0572], ["C", 0.1667, 0.5, 0.0718], ["C", 0.3333, 0.8333, 0.0718], ["C", 0.1667, 1.0, 0.0718], ["C", 0.3333, 0.3333, 0.0718], ["C", 0.5, 0.6667, 0.0718], ["C", 0.5, 0.1667, 0.0718], ["C", 0.6667, 0.5, 0.0718], ["C", 0.8333, 0.8333, 0.0718], ["C", 0.6667, 1.0, 0.0718], ["C", 0.8333, 0.3333, 0.0718], ["C", 0.0, 0.6667, 0.0718], ["C", 0.0, 0.1667, 0.0718], ["Si", 0.1667, 0.5, 0.115], ["Si", 0.3333, 0.8333, 0.115], ["Si", 0.1667, 1.0, 0.115], ["Si", 0.3333, 0.3333, 0.115], ["Si", 0.5, 0.6667, 0.115], ["Si", 0.5, 0.1667, 0.115], ["Si", 0.6667, 0.5, 0.115], ["Si", 0.8333, 0.8333, 0.115], ["Si", 0.6667, 1.0, 0.115], ["Si", 0.8333, 0.3333, 0.115], ["Si", 0.0, 0.6667, 0.115], ["Si", 0.0, 0.1667, 0.115], ["C", 0.1667, 0.6667, 0.1295], ["C", 0.3333, 0.0, 0.1295], ["C", 0.1667, 0.1667, 0.1295], ["C", 0.3333, 0.5, 0.1295], ["C", 0.5, 0.8333, 0.1295], ["C", 0.5, 0.3333, 0.1295], ["C", 0.6667, 0.6667, 0.1295], ["C", 0.8333, 0.0, 0.1295], ["C", 0.6667, 0.1667, 0.1295], ["C", 0.8333, 0.5, 0.1295], ["C", 0.0, 0.8333, 0.1295], ["C", 0.0, 0.3333, 0.1295], ["Si", 0.1667, 0.6667, 0.1726], ["Si", 0.3333, 0.0, 0.1726], ["Si", 0.1667, 0.1667, 0.1726], ["Si", 0.3333, 0.5, 0.1726], ["Si", 0.5, 0.8333, 0.1726], ["Si", 0.5, 0.3333, 0.1726], ["Si", 0.6667, 0.6667, 0.1726], ["Si", 0.8333, 0.0, 0.1726], ["Si", 0.6667, 0.1667, 0.1726], ["Si", 0.8333, 0.5, 0.1726], ["Si", 0.0, 0.8333, 0.1726], ["Si", 0.0, 0.3333, 0.1726], ["C", 1.0, 0.5, 0.1868], ["C", 0.1667, 0.8333, 0.1868], ["C", 0.0, 0.0, 0.1868], ["C", 0.1667, 0.3333, 0.1868], ["C", 0.3333, 0.6667, 0.1868], ["C", 0.3333, 0.1667, 0.1868], ["C", 0.5, 0.5, 0.1868], ["C", 0.6667, 0.8333, 0.1868], ["C", 0.5, 1.0, 0.1868], ["C", 0.6667, 0.3333, 0.1868], ["C", 0.8333, 0.6667, 0.1868], ["C", 0.8333, 0.1667, 0.1868], ["Si", 1.0, 0.5, 0.2301], ["Si", 0.1667, 0.8333, 0.2301], ["Si", 0.0, 0.0, 0.2301], ["Si", 0.1667, 0.3333, 0.2301], ["Si", 0.3333, 0.6667, 0.2301], ["Si", 0.3333, 0.1667, 0.2301], ["Si", 0.5, 0.5, 0.2301], ["Si", 0.6667, 0.8333, 0.2301], ["Si", 0.5, 1.0, 0.2301], ["Si", 0.6667, 0.3333, 0.2301], ["Si", 0.8333, 0.6667, 0.2301], ["Si", 0.8333, 0.1667, 0.2301], ["C", 0.1667, 0.6667, 0.2445], ["C", 0.3333, 0.0, 0.2445], ["C", 0.1667, 0.1667, 0.2445], ["C", 0.3333, 0.5, 0.2445], ["C", 0.5, 0.8333, 0.2445], ["C", 0.5, 0.3333, 0.2445], ["C", 0.6667, 0.6667, 0.2445], ["C", 0.8333, 0.0, 0.2445], ["C", 0.6667, 0.1667, 0.2445], ["C", 0.8333, 0.5, 0.2445], ["C", 0.0, 0.8333, 0.2445], ["C", 0.0, 0.3333, 0.2445], ["H", 0.1667, 0.6667, 0.269], ["H", 0.3333, 0.0, 0.269], ["H", 0.1667, 0.1667, 0.269], ["H", 0.3333, 0.5, 0.269], ["H", 0.5, 0.8333, 0.269], ["H", 0.5, 0.3333, 0.269], ["H", 0.6667, 0.6667, 0.269], ["H", 0.8333, 0.0, 0.269], ["H", 0.6667, 0.1667, 0.269], ["H", 0.8333, 0.5, 0.269], ["H", 0.0, 0.8333, 0.269], ["H", 0.0, 0.3333, 0.269], ["O", 0.1533, 0.9619, 0.9083], ["Zr", 0.832, 0.339, 0.9408], ["Zr", 0.721, 0.8727, 0.8771], ["O", 0.9372, 0.8222, 0.7917], ["Zr", 0.6378, 0.5929, 0.9292], ["O", 0.0023, 0.4976, 0.9623], ["O", 0.5, 0.4971, 0.9632], ["Zr", 0.9116, 0.9808, 0.8146], ["O", 0.6771, 0.8439, 0.6667], ["O", 0.117, 0.9693, 0.7216], ["O", 0.0006, 0.6339, 0.7249], ["O", 0.8791, 0.2787, 0.7238], ["Mg", 0.1709, 0.1438, 0.7516], ["O", 0.4593, 0.4218, 0.9045], ["Zr", 0.2186, 0.0819, 0.8711], ["O", 0.1591, 0.2182, 0.8927], ["O", 0.0997, 0.0057, 0.8332], ["Zr", 0.5491, 0.3234, 0.8777], ["O", 0.8517, 0.2748, 0.7844], ["O", 0.338, 0.6722, 0.6647], ["O", 0.0167, 0.652, 0.9096], ["O", 0.8143, 0.7832, 0.9057], ["Zr", 0.523, 0.7305, 0.8101], ["Zr", 0.0403, 0.3005, 0.8745], ["O", 0.9322, 0.3994, 0.8414], ["O", 0.6075, 0.1737, 0.854], ["O", 0.6157, 0.6286, 0.7867], ["Mg", 0.5245, 0.3151, 0.751], ["O", 0.6637, 0.3309, 0.6637], ["O", 0.1388, 0.3298, 0.8308], ["O", 0.509, 0.0129, 0.6667], ["Zr", 0.9041, 0.5321, 0.8748], ["O", 0.7036, 0.4478, 0.8428], ["O", 0.2181, 0.8968, 0.775], ["O", 0.3138, 0.8352, 0.7153], ["Zr", 0.8572, 0.87, 0.6921], ["O", 0.3361, 0.678, 0.9608], ["O", 0.8072, 0.7444, 0.728], ["O", 0.5419, 0.6995, 0.9062], ["O", 0.9993, 0.1113, 0.7764], ["Mg", 0.3842, 0.5406, 0.8824], ["O", 0.0927, 0.4934, 0.7632], ["O", 0.8181, 0.657, 0.9617], ["O", 0.2049, 0.272, 0.7168], ["O", 0.883, 0.0604, 0.8577], ["O", 0.7254, 0.4682, 0.9047], ["Zr", 0.7828, 0.621, 0.8099], ["Mg", 0.3291, 0.0043, 0.9372], ["O", 0.5064, 0.5006, 0.6627], ["Zr", 0.2821, 0.0094, 0.6946], ["O", 0.6675, 0.3336, 0.9629], ["Mg", 0.2984, 0.615, 0.7517], ["Zr", 0.8875, 0.4556, 0.7528], ["O", 0.6246, 0.0163, 0.7274], ["O", 0.1788, 0.3453, 0.6616], ["O", 0.6572, 0.8109, 0.9625], ["Zr", 0.0989, 0.4888, 0.8081], ["Zr", 0.4216, 0.9633, 0.7586], ["O", 0.6436, 0.9852, 0.9022], ["Zr", 0.1308, 0.8212, 0.8177], ["Mg", 0.6089, 0.6427, 0.7429], ["O", 0.4353, 0.7992, 0.7753], ["Zr", 0.6757, 0.1951, 0.698], ["O", 0.1715, 0.8301, 0.6637], ["Mg", 0.1792, 0.6368, 0.9285], ["Mg", 0.6712, 0.4923, 0.6894], ["O", 0.4935, 0.9969, 0.9625], ["Zr", 0.3607, 0.4696, 0.6969], ["Zr", 0.0277, 0.2573, 0.6967], ["O", 0.1687, 0.335, 0.9615], ["O", 0.3294, 0.1607, 0.6631], ["O", 0.8265, 0.6791, 0.6652], ["O", 0.5385, 0.8499, 0.8494], ["O", 0.836, 0.1833, 0.6654], ["O", 0.3216, 0.5355, 0.7915], ["O", 0.1765, 0.4921, 0.7094], ["O", 0.8263, 0.1769, 0.9627], ["O", 0.011, 0.0139, 0.663], ["Zr", 0.8137, 0.0941, 0.7573], ["O", 0.7211, 0.9447, 0.7905], ["O", 0.3818, 0.2656, 0.8481], ["Zr", 0.7032, 0.2757, 0.8144], ["O", 0.3537, 0.8399, 0.9099], ["O", 0.8874, 0.3315, 0.8976], ["O", 0.3285, 0.1631, 0.961], ["O", 0.5513, 0.1252, 0.7863], ["Zr", 0.5187, 0.8478, 0.9372], ["Zr", 0.9909, 0.8235, 0.9337], ["O", 0.4579, 0.5541, 0.8408], ["O", 0.7439, 0.7845, 0.8358], ["O", 0.9938, 0.9736, 0.9618], ["O", 0.516, 0.4549, 0.7215], ["O", 0.4508, 0.1295, 0.7235], ["O", 0.2063, 0.6823, 0.8251], ["O", 0.1846, 0.4947, 0.8915], ["O", 0.9004, 0.0522, 0.7171], ["O", 0.6974, 0.4214, 0.7821], ["O", 0.9499, 0.6961, 0.8457], ["Mg", 0.4959, 0.8361, 0.6933], ["O", 0.3472, 0.2684, 0.7767], ["Zr", 0.1416, 0.6479, 0.6926], ["Zr", 0.3354, 0.3735, 0.8133], ["Zr", 0.4669, 0.9692, 0.8727], ["O", 0.292, 0.9439, 0.8495], ["O", 0.9587, 0.5994, 0.7912], ["O", 0.4596, 0.6652, 0.7208], ["O", 0.1616, 0.8286, 0.9617], ["Mg", 0.0131, 0.8012, 0.7499], ["Mg", 0.2863, 0.2937, 0.9354], ["O", 0.0025, 0.5037, 0.6627], ["O", 0.7093, 0.3726, 0.7221], ["O", 0.4263, 0.1297, 0.8979]]}, "definitions": "The barrier for holes is the channel's valence edge less the insulator's, and that for electrons is the insulator's conduction edge less the channel's. By our own rule, the glass's valence edge passes over one filled level for every 20 anions, which in oxides usually puts it 0.2 to 0.7 eV under the highest, and with nitrogen can put it further. Its conduction edge passes over up to as many empty levels that are spread over fewer than ten atoms.", "run_times": ["r²SCAN and HSE06 on the channel's crystal (8 atoms): 8 s on 16 vCPUs (Intel Xeon).", "melt, quench and vibrations of the glass with PET-MAD, 6 runs (108 atoms): 1,157 to 1,258 s each on 4 vCPUs (Intel Xeon).", "r²SCAN relaxation of the glass in the DFT code, 6 runs (108 atoms): 94 to 515 s each on 16 vCPUs (AMD EPYC, Intel Xeon).", "levels of the glass in the DFT code, once with HSE06 and twice with dielectric-dependent PBE0, 6 runs (108 atoms): 250 to 481 s each on 16 vCPUs (AMD EPYC).", "melt and quench of the insulator on the channel with PET-MAD, 10 runs (280 atoms): 632 to 1,877 s each on 16 vCPUs (AMD EPYC, Intel Xeon).", "r²SCAN relaxation of the stack in the DFT code, 10 runs (376 atoms): 176 to 537 s each on 16 vCPUs (AMD EPYC, Intel Xeon)."]}